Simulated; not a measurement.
{"formula": "In4Se3S", "space_group": "Pmn2_1", "property": "surface energy and band edges", "of": {"face": "(1 2 0)", "termination": "In, with InSe2 at 0.50 Å and In at 1.85 Å beneath it as cut"}, "method": {"name": "r²SCAN+rVV10 on a slab", "program": "dft"}, "notes": ["The cut isn't flat, but goes round some atoms.", "The cut breaks 3.3 In–Se (2.58 to 2.97 Å) bonds per nm², for the two new faces together.", "The slab is bare and stoichiometric. A learned potential (PET-OMat) chose its cut and starting positions, from which r²SCAN+rVV10 relaxed it, with its middle held."], "caution": "Some of these results are doubtful; see the notes after them.", "structure": {"cell": {"a": 8.095, "b": 9.687, "c": 6.522}, "sites": [["In", "2a", 0, 0.1158, 0], ["In", "2a", 0, 0.8678, 0.4914], ["In", "4b", 0.2222, 0.3385, 0.4427], ["Se", "2a", 0, 0.8589, 0.8934], ["Se", "4b", 0.2425, 0.2735, 0.892], ["S", "2a", 0, 0.1121, 0.3845]], "relaxed_in": "r²SCAN+rVV10", "starting_structure": "a calculated one from the Alexandria database", "slab": {"atoms": 80, "thickness_A": 20.8, "surface_cell": {"a": 6.52, "b": 18.87, "gamma": 90.0}}}, "values": {"surface_energy_J_per_m2": null, "ionisation_energy_eV": null, "electron_affinity_eV": null}, "ground_state": {"method": "r²SCAN+rVV10", "program": "dft", "energy_above_hull_meV_per_atom": 139, "magnetic_order": "none"}, "notes_on_the_results": {"notes": ["More than 3.5 Å below the face, neighbouring atoms move 1.0 Å against each other as the slab relaxes, so it may no longer be a piece of this crystal. So its figures are unreliable, and none is given as a value.", "The remaining notes are on the crystal's structure and ground state.", "At its size, the gap in r²SCAN+rVV10 is typically 20 to 40% too narrow, by our tests, and can be under half the real one."], "on_the_method": {"known_error": "None applies, since it gives no value."}}, "run_times": {"this_property": ["The learned potential PET-OMat, first guess at the structure, which DFT may not use (16 atoms): 9 s on 4 vCPUs (AMD EPYC).", "The learned potential PET-OMat, screening and relaxations of candidate slabs, 2 runs (at most 128 atoms): 2.9 min (1 face) and 9.3 min (13 faces) on 16 vCPUs (AMD EPYC).", "r²SCAN+rVV10 relaxation in a fixed cell, 6 runs (cell with vacuum): from 35 s (32 atoms, 12 k-points, 6 steps) to 14 min (80 atoms, 8 k-points, 16 steps) on 16 vCPUs (Intel Xeon), summing to 31 min.", "r²SCAN+rVV10 single point, 8 runs: from 12 s (16 atoms, 80 k-points) to 2.5 min (80 atoms, 10 k-points, cell with vacuum) on 16 vCPUs, summing to 10 min.", "r²SCAN+rVV10 single point (32 atoms, 6 k-points, cell with vacuum): 38 s on 4 vCPUs (Intel Xeon).", "r²SCAN+rVV10 single point with band energies, 3 runs (cell with vacuum): from 2.6 min (48 atoms, 20 k-points, bands at 16 k-points) to 6.2 min (80 atoms, 10 k-points, bands at 10 k-points) on 16 vCPUs (Intel Xeon), summing to 13 min.", "r²SCAN+rVV10 single point with band energies, 2 runs (16 atoms, bands at 1 k-point): 26 s (36 k-points) and 34 s (54 k-points) on 4 vCPUs (Intel Xeon).", "HSE06 single point with band energies (16 atoms, 36 k-points, bands at 3 k-points): 30 s on 32 vCPUs (AMD EPYC).", "HSE06 single point (32 atoms, 6 k-points, cell with vacuum): 71 s on 16 vCPUs (Intel Xeon).", "Together these used 19 vCPU-hours.", "These runs were for 3 cuts of its faces together."]}}